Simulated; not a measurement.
{"formula": "Sr2BiAuO6", "space_group": "C2/m", "property": "lattice thermal conductivity", "of": {"temperature_K": 300}, "method": {"name": "harmonic phonons by finite displacements in r²SCAN", "program": "Our DFT code for the forces and phonopy 4.13 for the interpolation, with our own scripts for the force constants and sums", "known_error": "In our tests of r²SCAN, 11 of 136 crystals with a measured structure had an imaginary mode, and in 7 crystals whose lowest mode was at 20i to 73i cm⁻¹, VASP's lay within 9 cm⁻¹ of it."}, "notes": ["Wavevectors q are in the reciprocal axes of the conventional cell.", "The vibrations are calculated without spin–orbit coupling, which can shift them with such heavy atoms.", "The remaining notes are on the crystal's structure and ground state.", "In our tests on compounds of Rh, Ir, Pd, Pt or Au with oxygen or a halogen, the gap in r²SCAN was typically 30 to 50% narrower than HSE06's, which may itself be too wide."], "structure": {"cell": {"a": 11.363, "b": 5.587, "c": 5.153, "beta": 112.33}, "sites": [["Sr", "4i", 0.2609, 0, 0.7898], ["Bi", "2a", 0, 0, 0], ["Au", "2d", 0, 0.5, 0.5], ["O", "4i", 0.1846, 0, 0.2775], ["O", "8j", 0.0786, 0.2607, 0.8018]], "relaxed_in": "r²SCAN", "starting_structure": "a calculated one from the Alexandria database"}, "values": {"conductivity_W_per_m_K": null}, "ground_state": {"method": "r²SCAN", "program": "our DFT code", "energy_above_hull_meV_per_atom": 38, "magnetic_order": "none"}, "notes_on_the_results": {"notes": ["No conductivity was calculated, since the Boltzmann equation needs every phonon to be real.", "There are imaginary modes at 1 of the 6 wavevectors that were calculated. The lowest calculated mode is 34i cm⁻¹ at the zone-boundary point q = (1, 0, 0). It has 70% of its kinetic energy on Sr and 30% on O, and moves the atoms mostly along b. So the crystal would distort at 0 K, unless zero-point motion prevents it. Heat can make such a structure stable, which harmonic phonons can't show."]}, "run_times": {"this_property": ["Our DFT code, r²SCAN single point, 23 runs (10 atoms, 192 k-points): 20 to 33 s each on 4 vCPUs (AMD EPYC), summing to 10 min.", "Our DFT code, r²SCAN single point, 62 runs (20 atoms, 96 k-points): 10 to 21 s each on 16 vCPUs (AMD EPYC), summing to 17 min.", "Our DFT code, r²SCAN DFPT permittivity and Born charges with their ground state (10 atoms, 120 k-points, further k-points of its own for the field's response): 16 s on 16 vCPUs (AMD EPYC).", "phonopy, phonon spectrum and thermal properties from given force constants (10 atoms): 5 s on 4 vCPUs (Intel Xeon).", "phonopy, phonon density of states from given force constants (10 atoms): 3 s on 4 vCPUs (Intel Xeon).", "Together these used 5.3 vCPU-hours."]}}